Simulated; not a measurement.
{"material": "TiCu on GaP(110)", "family": "metallic compounds on III–V and II–VI semiconductors", "design": {"semiconductor": "GaP", "face": "(110)", "contact": "TiCu"}, "name": "TiCu on GaP(110)", "semiconductor": "GaP", "semiconductor_face": "(110)", "contact": "TiCu", "contact_structure": "relaxed from COD 1524654", "contact_space_group": "P4/nmm", "spin": "none, so any magnetic order is left out", "terminating_element": null, "segregated_element": null, "method": "Periodic cells of alternating semiconductor and contact, each with two interfaces and its own orientation of the contact, which takes the strain. The learned potential PET-MAD chose each cell's endings and arrangement. Our DFT code then relaxed all but the semiconductor's middle in r²SCAN (PAW, 480 eV). A barrier joins r²SCAN's Fermi level to the bulk's HSE06 band edges through the electrostatic potential in that middle, with spin–orbit coupling in the valence edge. It and the interface energy are means of the cell's two interfaces. The interface energy is against the bulk semiconductor and the strained contact, whose strain energy is the learned potential's, at the chemical potentials given, which are in the middle of any range that is left free, and against the pure element for any added atoms. That with no reservoir has each cell at the potentials that favour it least, of those that the two crystals allow. A relaxation has settled once its forces are under 0.12 eV/Å and the next step promises under 0.03 eV, or once they are under 0.35 eV/Å and two steps have gained under 0.03 eV.", "check_against_measurements": {"summary": "This method failed its comparison with measurements on such contacts. Against 47 published barriers of cleanly laid contacts on III–V crystals, nearly all pure metals and two on an antimony-covered face, it was 0.30 eV off (root mean square), and 0.19 eV too low on average. The difference between two contacts on one crystal was 0.22 eV off, which is worse than the 0.17 eV of predicting none, though the difference between two semiconductors under one metal did beat that. These compounds, the ordered alloys and interface energies are unchecked. So these values are this method's, and aren't known to be a real contact's.", "properties": {}}, "notes": ["every interface is clean and at 0 K; the search lets the outer 3 to 4 Å of each crystal mix, which for a reactive metal can take up most or all of the contact, as that may be only 11 Å thick", "the search is short and can miss the lowest arrangement, and the barriers have no image lowering or band bending", "the k-mesh is shifted to leave out the zone's centre, so states at a band's very edge aren't sampled; a negative barrier means that the Fermi level lies in the band, and its size is rough", "VASP supplied the band edges' small steps from the k-mesh to the true extrema, and the spin–orbit shift"], "caution": "Some of these results are doubtful; see the notes after them.", "electron_barrier_eV": 1.22, "hole_barrier_eV": 1.01, "hse06_band_gap_eV": 2.23, "interface_energy_J_per_m2": -0.38, "interface_energy_with_no_reservoir_J_per_m2": 0.02, "values_are": "means over the cells", "cells_without_a_result": 0, "barrier_standard_error_eV": 0.08, "barrier_standard_error_is": "from the 0.14 eV by which such a contact's cells usually scatter", "chemical_potentials_against_the_elements_eV": {"Ga": -0.53, "P": -0.53, "Ti": -0.15, "Cu": -0.15}, "cells": [{"contact_face": "(101)", "contact_strains_percent": [1.5, 0.6], "area_angstrom2": 63.0, "formula": "Cu24Ga42P45Ti32", "electron_barrier_eV": 1.28, "hole_barrier_eV": 0.95, "interface_energy_J_per_m2": -0.44, "rough_electron_barriers_at_the_semiconductors_upper_and_lower_faces_from_the_field_in_its_middle_eV": [1.37, 1.2], "k_mesh": [4, 4, 1], "largest_force_eV_per_angstrom": 0.035, "relaxation_settled": true, "thickest_mixed_layer_angstrom": 3.0, "contact_atoms": 56, "contact_atoms_over_3.6_angstrom_from_the_semiconductors": 20, "structure_from_the_learned_potential": {"lattice_angstrom": [[3.854, 5.45, 0.0], [-7.707, 5.45, 0.0], [3.03, -1.947, 39.816]], "species": ["Ti", "Ti", "Ti", "Ti", "Ti", "Ti", "Cu", "Cu", "Cu", "Cu", "Cu", "P", "P", "Ti", "Ti", "Ti", "P", "Ti", "Ti", "Ga", "Cu", "Ti", "Ti", "Ga", "P", "Ga", "Ga", "P", "P", "P", "P", "Ga", "Ga", "Ga", "Ga", "Ga", "Ga", "P", "P", "P", "Ga", "P", "Ga", "P", "Ga", "P", "Ga", "P", "Ga", "P", "Ga", "P", "Ga", "P", "Ga", "P", "Ga", "P", "Ga", "P", "Ga", "P", "Ga", "P", "Ga", "P", "Ga", "P", "Ga", "P", "Ga", "P", "Ga", "P", "Ga", "P", "Ga", "P", "Ga", "P", "Ga", "P", "P", "P", "P", "Ga", "Ga", "Ga", "Ga", "Ga", "P", "P", "Ga", "P", "Ga", "P", "Ga", "P", "Ga", "Ti", "P", "Ga", "Ga", "Ti", "P", "Ti", "Ti", "Ti", "P", "P", "Ti", "Ti", "P", "Cu", "Cu", "Cu", "Cu", "Cu", "Cu", "Ti", "Ti", "Ti", "Ti", "Ti", "Ti", "Cu", "Cu", "Cu", "Cu", "Cu", "Cu", "Ti", "Ti", "Ti", "Ti", "Ti", "Ti", "Cu", "Cu", "Cu", "Cu", "Cu", "Cu"], "cartesian_positions_angstrom": [[0.736, 6.79, -17.011], [3.343, 4.9, -16.998], [-1.832, 8.576, -16.904], [0.613, 4.0, -16.606], [-1.864, 5.769, -16.541], [-4.354, 7.719, -16.278], [-1.788, 3.331, -15.697], [-6.564, 6.724, -15.508], [-4.439, 5.238, -15.474], [2.705, 6.296, -14.978], [-0.437, 8.389, -14.679], [2.136, 4.025, -14.751], [-2.428, 7.134, -14.591], [-3.087, 9.617, -14.449], [-0.081, 5.679, -14.394], [0.04, 3.001, -13.722], [-2.424, 2.108, -13.668], [-2.512, 4.736, -13.494], [-4.609, 7.578, -13.395], [-4.97, 5.0, -12.938], [-7.006, 6.211, -12.875], [2.137, 5.222, -12.504], [-1.737, 7.762, -12.159], [-0.399, 4.904, -11.896], [-3.557, 9.406, -11.835], [-1.66, 2.782, -11.442], [1.35, 2.731, -11.453], [-3.822, 3.859, -11.263], [-1.931, 6.914, -9.734], [2.011, 6.776, -9.619], [-5.81, 6.819, -9.611], [-3.796, 10.794, -9.695], [-3.797, 5.491, -9.577], [-0.008, 5.556, -9.56], [-1.926, 8.174, -7.746], [-1.895, 2.771, -7.681], [-5.802, 8.154, -7.665], [-3.869, 9.501, -7.738], [0.027, 4.119, -7.706], [-3.852, 4.098, -7.674], [-3.835, 5.452, -5.756], [-1.924, 6.826, -5.797], [-7.71, 5.438, -5.796], [-5.78, 6.792, -5.762], [-0.004, 5.466, -5.766], [-1.918, 1.364, -5.791], [-1.927, 8.175, -3.854], [-3.854, 4.088, -3.854], [-5.781, 8.175, -3.854], [-3.854, 9.538, -3.854], [-1.927, 2.725, -3.854], [0.0, 4.088, -3.854], [-3.854, 5.45, -1.927], [-1.927, 6.812, -1.927], [-7.708, 5.45, -1.927], [-5.781, 6.812, -1.927], [0.0, 5.45, -1.927], [-1.927, 1.362, -1.927], [-1.927, 8.175, 0.0], [-3.854, 4.088, 0.0], [-5.781, 8.175, 0.0], [-3.854, 9.538, 0.0], [-1.927, 2.725, 0.0], [0.0, 4.088, 0.0], [-3.854, 5.45, 1.927], [-1.927, 6.812, 1.927], [-7.708, 5.45, 1.927], [-5.781, 6.812, 1.927], [0.0, 5.45, 1.927], [-1.927, 1.362, 1.927], [-1.927, 8.175, 3.854], [-3.854, 4.088, 3.854], [-5.781, 8.175, 3.854], [-3.854, 9.538, 3.854], [-1.927, 2.725, 3.854], [0.0, 4.088, 3.854], [-3.855, 5.47, 5.752], [-1.929, 6.818, 5.775], [-7.717, 5.445, 5.796], [-5.786, 6.817, 5.824], [0.002, 5.444, 5.776], [-1.929, 1.351, 5.759], [-3.849, 4.061, 7.621], [0.021, 4.056, 7.686], [-3.905, 9.552, 7.751], [-1.968, 8.261, 7.648], [-1.914, 2.733, 7.66], [-5.781, 8.107, 7.837], [-3.818, 5.464, 9.462], [-0.073, 5.493, 9.507], [-1.954, 6.903, 9.512], [1.929, 6.782, 9.55], [-3.835, 10.876, 9.712], [-5.739, 6.771, 9.853], [-1.914, 2.605, 11.482], [-3.202, 4.566, 11.581], [-0.528, 5.141, 11.84], [-4.367, 9.718, 11.809], [-2.422, 7.042, 11.859], [-5.335, 7.498, 12.302], [0.248, 2.953, 12.519], [-4.73, 3.97, 13.274], [-6.976, 5.561, 13.321], [1.69, 4.74, 13.684], [-2.206, 1.832, 13.763], [-3.22, 8.421, 13.904], [-0.695, 6.716, 14.011], [-0.023, 2.212, 14.938], [-5.34, 8.252, 15.026], [-2.804, 6.388, 15.155], [-5.166, 5.822, 15.198], [-2.622, 3.909, 15.197], [-0.251, 4.65, 15.218], [-3.8, 10.464, 15.771], [-1.273, 8.687, 15.881], [1.348, 6.725, 16.015], [1.582, 4.315, 16.66], [-3.638, 8.036, 16.674], [-1.077, 6.207, 16.757], [-6.089, 7.221, 17.436], [-0.96, 3.547, 17.422], [-3.543, 5.402, 17.456], [-2.255, 9.968, 17.968], [0.324, 8.139, 17.964], [2.942, 6.279, 17.985], [0.504, 5.573, 18.615], [-2.148, 7.422, 18.661], [-4.705, 9.178, 18.679], [0.606, 3.152, 19.403], [-1.877, 4.964, 19.352], [-4.474, 6.739, 19.439], [-1.796, 2.413, 20.127], [-4.338, 4.212, 20.152], [-6.93, 6.033, 20.182], [2.03, 5.109, 20.682], [-0.512, 6.902, 20.66], [-3.094, 8.722, 20.677], [-0.454, 4.414, 21.37], [-2.894, 6.118, 21.375], [-5.596, 7.993, 21.271], [-0.295, 1.977, 22.212], [-2.727, 3.706, 22.218], [-5.299, 5.477, 22.262]]}, "structure_relaxed_in_r2scan": {"lattice_angstrom": [[3.854, 5.45, 0.0], [-7.707, 5.45, 0.0], [3.074, -1.872, 39.818]], "species": ["Ti", "Ti", "Ti", "Ti", "Ti", "Ti", "Cu", "Cu", "Cu", "Cu", "Cu", "P", "P", "Ti", "Ti", "Ti", "P", "Ti", "Ti", "Ga", "Cu", "Ti", "Ti", "Ga", "P", "Ga", "Ga", "P", "P", "P", "P", "Ga", "Ga", "Ga", "Ga", "Ga", "Ga", "P", "P", "P", "Ga", "P", "Ga", "P", "Ga", "P", "Ga", "P", "Ga", "P", "Ga", "P", "Ga", "P", "Ga", "P", "Ga", "P", "Ga", "P", "Ga", "P", "Ga", "P", "Ga", "P", "Ga", "P", "Ga", "P", "Ga", "P", "Ga", "P", "Ga", "P", "Ga", "P", "Ga", "P", "Ga", "P", "P", "P", "P", "Ga", "Ga", "Ga", "Ga", "Ga", "P", "P", "Ga", "P", "Ga", "P", "Ga", "P", "Ga", "Ti", "P", "Ga", "Ga", "Ti", "P", "Ti", "Ti", "Ti", "P", "P", "Ti", "Ti", "P", "Cu", "Cu", "Cu", "Cu", "Cu", "Cu", "Ti", "Ti", "Ti", "Ti", "Ti", "Ti", "Cu", "Cu", "Cu", "Cu", "Cu", "Cu", "Ti", "Ti", "Ti", "Ti", "Ti", "Ti", "Cu", "Cu", "Cu", "Cu", "Cu", "Cu"], "cartesian_positions_angstrom": [[0.709, 6.753, -17.008], [3.324, 4.885, -16.99], [-1.829, 8.546, -16.902], [0.595, 3.996, -16.592], [-1.86, 5.734, -16.54], [-4.367, 7.702, -16.281], [-1.807, 3.319, -15.67], [-6.606, 6.692, -15.527], [-4.441, 5.199, -15.536], [2.651, 6.285, -15.012], [-0.408, 8.383, -14.689], [2.127, 3.99, -14.741], [-2.427, 7.15, -14.623], [-3.097, 9.626, -14.43], [-0.091, 5.698, -14.392], [0.022, 2.951, -13.729], [-2.435, 2.08, -13.642], [-2.486, 4.785, -13.49], [-4.593, 7.514, -13.412], [-4.97, 4.94, -12.968], [-6.989, 6.198, -12.825], [2.161, 5.239, -12.51], [-1.754, 7.795, -12.192], [-0.351, 4.876, -11.887], [-3.605, 9.351, -11.826], [-1.663, 2.783, -11.434], [1.382, 2.745, -11.463], [-3.836, 3.884, -11.265], [-1.939, 6.931, -9.75], [2.009, 6.784, -9.606], [-5.809, 6.819, -9.625], [-3.804, 10.789, -9.698], [-3.794, 5.508, -9.575], [-0.026, 5.574, -9.581], [-1.924, 8.173, -7.757], [-1.89, 2.774, -7.683], [-5.802, 8.152, -7.68], [-3.866, 9.502, -7.725], [0.029, 4.127, -7.713], [-3.852, 4.101, -7.676], [-3.839, 5.451, -5.761], [-1.926, 6.828, -5.8], [-7.714, 5.442, -5.796], [-5.782, 6.798, -5.765], [-0.002, 5.467, -5.773], [-1.919, 1.371, -5.787], [-1.927, 8.175, -3.854], [-3.854, 4.088, -3.854], [-5.781, 8.175, -3.854], [-3.854, 9.538, -3.854], [-1.927, 2.725, -3.854], [0.0, 4.088, -3.854], [-3.854, 5.45, -1.927], [-1.927, 6.812, -1.927], [-7.708, 5.45, -1.927], [-5.781, 6.812, -1.927], [0.0, 5.45, -1.927], [-1.927, 1.362, -1.927], [-1.927, 8.175, 0.0], [-3.854, 4.088, 0.0], [-5.781, 8.175, 0.0], [-3.854, 9.538, 0.0], [-1.927, 2.725, 0.0], [0.0, 4.088, 0.0], [-3.854, 5.45, 1.927], [-1.927, 6.812, 1.927], [-7.708, 5.45, 1.927], [-5.781, 6.812, 1.927], [0.0, 5.45, 1.927], [-1.927, 1.362, 1.927], [-1.927, 8.175, 3.854], [-3.854, 4.088, 3.854], [-5.781, 8.175, 3.854], [-3.854, 9.538, 3.854], [-1.927, 2.725, 3.854], [0.0, 4.088, 3.854], [-3.85, 5.472, 5.748], [-1.921, 6.819, 5.774], [-7.716, 5.454, 5.79], [-5.782, 6.82, 5.82], [0.009, 5.443, 5.78], [-1.925, 1.36, 5.763], [-3.837, 4.065, 7.613], [0.025, 4.066, 7.694], [-3.892, 9.562, 7.74], [-1.957, 8.271, 7.634], [-1.902, 2.731, 7.67], [-5.773, 8.124, 7.818], [-3.805, 5.478, 9.447], [-0.071, 5.489, 9.542], [-1.952, 6.916, 9.493], [1.939, 6.773, 9.558], [-3.83, 10.858, 9.731], [-5.73, 6.782, 9.831], [-1.925, 2.588, 11.491], [-3.207, 4.548, 11.55], [-0.489, 5.136, 11.884], [-4.344, 9.691, 11.817], [-2.372, 7.062, 11.846], [-5.306, 7.444, 12.263], [0.253, 2.91, 12.5], [-4.716, 4.02, 13.261], [-7.032, 5.564, 13.372], [1.682, 4.676, 13.686], [-2.182, 1.781, 13.783], [-3.23, 8.405, 13.91], [-0.7, 6.727, 14.025], [-0.019, 2.216, 14.986], [-5.328, 8.235, 15.061], [-2.874, 6.269, 15.017], [-5.223, 5.796, 15.225], [-2.632, 3.846, 15.21], [-0.264, 4.656, 15.247], [-3.849, 10.43, 15.811], [-1.292, 8.687, 15.926], [1.318, 6.697, 16.054], [1.543, 4.304, 16.695], [-3.612, 7.964, 16.692], [-1.129, 6.224, 16.736], [-6.096, 7.211, 17.472], [-0.978, 3.548, 17.462], [-3.542, 5.383, 17.467], [-2.264, 9.95, 17.992], [0.302, 8.137, 17.991], [2.924, 6.284, 18.002], [0.455, 5.578, 18.635], [-2.144, 7.396, 18.685], [-4.705, 9.175, 18.674], [0.615, 3.164, 19.425], [-1.902, 4.968, 19.402], [-4.462, 6.754, 19.448], [-1.793, 2.431, 20.148], [-4.345, 4.237, 20.156], [-6.918, 6.048, 20.178], [2.045, 5.144, 20.683], [-0.494, 6.942, 20.689], [-3.076, 8.761, 20.69], [-0.426, 4.437, 21.389], [-2.896, 6.172, 21.397], [-5.571, 8.026, 21.272], [-0.245, 1.999, 22.21], [-2.71, 3.764, 22.217], [-5.294, 5.534, 22.279]]}}, {"contact_face": "(001)", "contact_strains_percent": [1.5, -4.3], "area_angstrom2": 84.0, "formula": "Cu36Ga52P54Ti56", "electron_barrier_eV": 1.2, "hole_barrier_eV": 1.03, "interface_energy_J_per_m2": -0.54, "k_mesh": [4, 2, 1], "largest_force_eV_per_angstrom": 0.095, "relaxation_settled": true, "thickest_mixed_layer_angstrom": 3.0, "contact_atoms": 92, "contact_atoms_over_3.6_angstrom_from_the_semiconductors": 48, "structure_from_the_learned_potential": {"lattice_angstrom": [[3.854, 5.45, 0.0], [-11.561, 5.45, 0.0], [1.987, -3.724, 40.748]], "species": ["Cu", "Cu", "Cu", "Cu", "Cu", "Cu", "Cu", "Cu", "Cu", "Ti", "Ti", "Ti", "Ti", "Ti", "Ti", "Ti", "Ti", "Ti", "P", "Ti", "Ga", "P", "P", "Ti", "Ti", "Ga", "Ti", "Ti", "Ga", "Ti", "Ti", "Ti", "Ti", "P", "Ti", "P", "P", "Ga", "P", "P", "P", "Ga", "Ga", "Ga", "Ga", "Ga", "Ga", "Ga", "Ga", "P", "P", "P", "P", "Ga", "P", "Ga", "P", "Ga", "P", "Ga", "P", "Ga", "P", "Ga", "P", "Ga", "P", "Ga", "P", "Ga", "P", "Ga", "P", "Ga", "P", "Ga", "P", "Ga", "P", "Ga", "P", "Ga", "P", "Ga", "P", "Ga", "P", "Ga", "P", "Ga", "P", "Ga", "P", "Ga", "P", "Ga", "P", "Ga", "P", "Ga", "P", "Ga", "P", "Ga", "P", "Ga", "P", "Ga", "P", "P", "P", "P", "Ga", "P", "Ga", "Ga", "Ga", "Ga", "P", "Ga", "Ga", "P", "Ga", "P", "P", "Ga", "P", "Ti", "P", "P", "Ti", "Ga", "Ti", "Ga", "Ti", "P", "Ti", "Ti", "Ti", "Ga", "Ti", "Ti", "Ti", "P", "Ti", "Ti", "Ti", "Ti", "Ti", "Ti", "Ti", "Ti", "Ti", "Cu", "Cu", "Cu", "Cu", "Cu", "Cu", "Cu", "Cu", "Cu", "Cu", "Cu", "Cu", "Cu", "Cu", "Cu", "Cu", "Cu", "Cu", "Ti", "Ti", "Ti", "Ti", "Ti", "Ti", "Ti", "Ti", "Ti", "Ti", "Ti", "Ti", "Ti", "Ti", "Ti", "Ti", "Ti", "Ti", "Cu", "Cu", "Cu", "Cu", "Cu", "Cu", "Cu", "Cu", "Cu"], "cartesian_positions_angstrom": [[-6.615, 8.416, -16.677], [-4.029, 4.59, -16.779], [-1.464, 1.11, -16.855], [-9.651, 5.394, -16.67], [-3.336, 7.108, -16.692], [-6.811, 4.873, -16.591], [-9.298, 8.508, -16.507], [-0.328, 6.603, -16.584], [-0.581, 3.637, -16.504], [-5.57, 2.981, -15.399], [-7.795, 6.87, -15.206], [-2.601, 2.745, -15.245], [0.445, 1.463, -15.25], [-4.775, 9.093, -15.162], [1.272, 5.046, -15.16], [-5.063, 6.141, -15.013], [-2.199, 5.396, -14.943], [-7.462, 9.754, -14.146], [-9.26, 5.642, -13.691], [-6.796, 4.784, -13.66], [-9.541, 8.342, -13.746], [-1.452, 1.259, -13.595], [-4.228, 3.955, -13.635], [-0.226, 6.786, -13.589], [-0.479, 3.673, -13.601], [-3.316, 7.515, -13.538], [-7.922, 7.046, -11.99], [-10.933, 6.698, -12.071], [-1.934, 5.55, -12.092], [-5.152, 9.033, -12.229], [1.707, 4.982, -11.988], [-2.517, 2.934, -11.923], [-4.713, 5.788, -12.091], [-7.537, 9.575, -11.577], [-5.49, 2.856, -11.641], [-6.922, 4.761, -11.232], [-0.248, 3.725, -11.181], [-5.581, 7.193, -10.087], [-1.967, 1.356, -9.875], [-1.841, 6.849, -9.612], [-9.625, 6.962, -9.808], [-3.7, 5.32, -9.76], [-7.665, 10.942, -9.545], [0.009, 5.427, -9.454], [-7.669, 5.79, -9.241], [-5.822, 8.119, -7.788], [-1.958, 2.651, -7.767], [-9.65, 8.22, -7.772], [-1.899, 8.217, -7.69], [-7.703, 9.556, -7.691], [-7.716, 4.1, -7.643], [-3.813, 4.096, -7.749], [-0.04, 4.022, -7.623], [-7.696, 5.465, -5.738], [-5.77, 6.827, -5.805], [-3.837, 5.454, -5.794], [-1.924, 6.829, -5.779], [0.013, 0.023, -5.762], [-9.617, 6.834, -5.824], [-0.02, 5.444, -5.746], [-1.94, 1.34, -5.804], [-5.781, 8.175, -3.854], [-7.708, 4.088, -3.854], [-5.781, 2.725, -3.854], [-3.854, 4.088, -3.854], [1.927, 2.725, -3.854], [-7.708, 9.538, -3.854], [-1.927, 2.725, -3.854], [0.0, 4.088, -3.854], [-7.708, 5.45, -1.927], [-5.781, 6.812, -1.927], [-3.854, 5.45, -1.927], [-1.927, 6.812, -1.927], [0.0, 0.0, -1.927], [-9.634, 6.812, -1.927], [0.0, 5.45, -1.927], [-1.927, 1.362, -1.927], [-5.781, 8.175, 0.0], [-7.708, 4.088, 0.0], [-1.927, 8.175, 0.0], [-3.854, 4.088, 0.0], [1.927, 2.725, 0.0], [-7.708, 9.538, 0.0], [-1.927, 2.725, 0.0], [0.0, 4.088, 0.0], [-7.708, 5.45, 1.927], [-5.781, 6.812, 1.927], [-3.854, 5.45, 1.927], [-1.927, 6.812, 1.927], [0.0, 0.0, 1.927], [-9.634, 6.812, 1.927], [0.0, 5.45, 1.927], [-1.927, 1.362, 1.927], [-5.781, 8.175, 3.854], [-7.708, 4.088, 3.854], [-5.781, 2.725, 3.854], [-3.854, 4.088, 3.854], [1.927, 2.725, 3.854], [-7.708, 9.538, 3.854], [-1.927, 2.725, 3.854], [0.0, 4.088, 3.854], [-7.672, 5.419, 5.784], [-5.793, 6.833, 5.818], [-3.89, 5.433, 5.8], [-1.951, 6.796, 5.8], [0.002, -0.006, 5.819], [-9.61, 6.772, 5.709], [-0.01, 5.501, 5.708], [-1.926, 1.376, 5.793], [0.008, 4.038, 7.544], [-7.672, 4.011, 7.696], [-3.923, 4.067, 7.754], [-9.569, 8.209, 7.531], [-7.72, 9.604, 7.83], [-1.979, 2.738, 7.727], [-5.809, 8.208, 7.767], [-1.937, 8.064, 7.798], [0.129, 5.347, 9.382], [-9.621, 6.743, 9.31], [-7.656, 5.463, 9.502], [-3.982, 5.407, 9.712], [-5.827, 6.924, 9.746], [-7.729, 10.957, 9.88], [-1.881, 1.584, 9.78], [-1.978, 6.7, 9.825], [-9.181, 7.792, 11.275], [-4.322, 3.835, 11.522], [0.047, 6.769, 11.464], [0.614, 4.084, 11.483], [-7.592, 4.728, 11.757], [-1.794, 3.434, 11.823], [-6.545, 7.912, 11.947], [-2.475, 7.864, 12.139], [-10.221, 5.241, 12.217], [2.832, 4.371, 13.013], [-1.91, 1.413, 13.189], [0.393, 2.142, 13.198], [-5.651, 5.403, 13.297], [-8.412, 6.655, 13.514], [-2.709, 5.334, 13.66], [-3.863, 2.77, 13.71], [-4.818, 9.047, 13.64], [0.131, 5.069, 13.699], [-6.19, 3.245, 14.468], [-10.348, 5.443, 15.093], [-1.428, 3.414, 15.131], [-6.896, 7.999, 15.286], [-4.024, 7.099, 15.304], [1.658, 3.166, 15.323], [1.983, 6.115, 15.473], [-1.23, 6.667, 15.549], [-7.414, 5.078, 15.585], [-4.403, 4.472, 15.671], [0.159, 4.88, 16.767], [-5.101, 8.91, 16.83], [-8.744, 6.852, 16.787], [0.104, 1.623, 16.8], [-3.249, 2.533, 16.84], [-8.218, 9.862, 16.813], [-2.382, 8.587, 16.986], [-5.796, 6.322, 17.005], [-2.469, 5.119, 17.048], [1.92, 6.145, 18.108], [1.569, 3.178, 18.077], [-10.175, 5.289, 18.052], [-1.026, 6.741, 18.188], [-1.232, 3.319, 18.042], [-3.797, 7.03, 18.121], [-4.519, 4.383, 18.246], [-7.067, 8.072, 18.126], [-7.456, 4.959, 18.198], [-3.148, 2.504, 19.577], [0.257, 4.84, 19.59], [-0.032, 1.738, 19.57], [-2.298, 8.494, 19.656], [-2.631, 5.386, 19.682], [-5.186, 9.033, 19.614], [-5.712, 6.159, 19.642], [-8.274, 9.789, 19.59], [-8.689, 6.72, 19.595], [1.963, 6.147, 21.301], [1.613, 3.026, 21.368], [-10.347, 5.412, 21.379], [-0.94, 6.674, 21.386], [-1.386, 3.511, 21.374], [-3.947, 7.207, 21.42], [-4.464, 4.338, 21.363], [-7.005, 7.993, 21.326], [-7.354, 4.899, 21.398], [-3.395, 2.728, 22.981], [0.313, 4.767, 22.77], [0.016, 1.637, 22.896], [-2.21, 8.484, 22.854], [-2.55, 5.282, 22.834], [-5.103, 9.018, 22.843], [-5.911, 6.41, 23.014], [-8.438, 9.99, 22.826], [-8.607, 6.608, 22.836]]}, "structure_relaxed_in_r2scan": {"lattice_angstrom": [[3.854, 5.45, 0.0], [-11.561, 5.45, 0.0], [2.001, -3.725, 40.775]], "species": ["Cu", "Cu", "Cu", "Cu", "Cu", "Cu", "Cu", "Cu", "Cu", "Ti", "Ti", "Ti", "Ti", "Ti", "Ti", "Ti", "Ti", "Ti", "P", "Ti", "Ga", "P", "P", "Ti", "Ti", "Ga", "Ti", "Ti", "Ga", "Ti", "Ti", "Ti", "Ti", "P", "Ti", "P", "P", "Ga", "P", "P", "P", "Ga", "Ga", "Ga", "Ga", "Ga", "Ga", "Ga", "Ga", "P", "P", "P", "P", "Ga", "P", "Ga", "P", "Ga", "P", "Ga", "P", "Ga", "P", "Ga", "P", "Ga", "P", "Ga", "P", "Ga", "P", "Ga", "P", "Ga", "P", "Ga", "P", "Ga", "P", "Ga", "P", "Ga", "P", "Ga", "P", "Ga", "P", "Ga", "P", "Ga", "P", "Ga", "P", "Ga", "P", "Ga", "P", "Ga", "P", "Ga", "P", "Ga", "P", "Ga", "P", "Ga", "P", "Ga", "P", "P", "P", "P", "Ga", "P", "Ga", "Ga", "Ga", "Ga", "P", "Ga", "Ga", "P", "Ga", "P", "P", "Ga", "P", "Ti", "P", "P", "Ti", "Ga", "Ti", "Ga", "Ti", "P", "Ti", "Ti", "Ti", "Ga", "Ti", "Ti", "Ti", "P", "Ti", "Ti", "Ti", "Ti", "Ti", "Ti", "Ti", "Ti", "Ti", "Cu", "Cu", "Cu", "Cu", "Cu", "Cu", "Cu", "Cu", "Cu", "Cu", "Cu", "Cu", "Cu", "Cu", "Cu", "Cu", "Cu", "Cu", "Ti", "Ti", "Ti", "Ti", "Ti", "Ti", "Ti", "Ti", "Ti", "Ti", "Ti", "Ti", "Ti", "Ti", "Ti", "Ti", "Ti", "Ti", "Cu", "Cu", "Cu", "Cu", "Cu", "Cu", "Cu", "Cu", "Cu"], "cartesian_positions_angstrom": [[-6.605, 8.357, -16.661], [-4.035, 4.556, -16.786], [-1.459, 1.038, -16.807], [-9.676, 5.431, -16.626], [-3.384, 7.142, -16.672], [-6.835, 4.872, -16.561], [-9.317, 8.465, -16.492], [-0.334, 6.595, -16.584], [-0.627, 3.671, -16.52], [-5.577, 2.975, -15.377], [-7.816, 6.886, -15.138], [-2.627, 2.741, -15.286], [0.428, 1.528, -15.207], [-4.804, 9.072, -15.138], [1.213, 4.98, -15.131], [-5.108, 6.13, -15.001], [-2.212, 5.407, -15.004], [-7.567, 9.819, -14.276], [-9.32, 5.637, -13.68], [-6.842, 4.789, -13.673], [-9.568, 8.349, -13.646], [-1.527, 1.262, -13.633], [-4.21, 3.941, -13.629], [-0.249, 6.775, -13.62], [-0.528, 3.665, -13.608], [-3.338, 7.491, -13.527], [-7.946, 6.985, -11.929], [-11.014, 6.703, -12.036], [-1.936, 5.546, -12.112], [-5.195, 9.003, -12.23], [1.624, 5.057, -11.996], [-2.532, 2.927, -11.912], [-4.726, 5.744, -12.076], [-7.602, 9.556, -11.642], [-5.466, 2.793, -11.625], [-6.979, 4.658, -11.27], [-0.279, 3.677, -11.168], [-5.606, 7.222, -10.084], [-2.008, 1.335, -9.867], [-1.853, 6.843, -9.567], [-9.642, 6.912, -9.825], [-3.72, 5.314, -9.744], [-7.685, 10.892, -9.58], [-0.018, 5.388, -9.456], [-7.653, 5.74, -9.307], [-5.738, 8.186, -7.823], [-1.954, 2.634, -7.759], [-9.629, 8.173, -7.788], [-1.888, 8.224, -7.671], [-7.696, 9.534, -7.702], [-7.669, 4.143, -7.62], [-3.803, 4.094, -7.723], [-0.022, 3.994, -7.62], [-7.672, 5.496, -5.726], [-5.748, 6.857, -5.817], [-3.835, 5.462, -5.788], [-1.913, 6.825, -5.77], [0.015, 0.006, -5.778], [-9.618, 6.827, -5.815], [-0.014, 5.435, -5.755], [-1.936, 1.33, -5.792], [-5.781, 8.175, -3.854], [-7.708, 4.088, -3.854], [-5.781, 2.725, -3.854], [-3.854, 4.088, -3.854], [1.927, 2.725, -3.854], [-7.708, 9.538, -3.854], [-1.927, 2.725, -3.854], [0.0, 4.088, -3.854], [-7.708, 5.45, -1.927], [-5.781, 6.812, -1.927], [-3.854, 5.45, -1.927], [-1.927, 6.812, -1.927], [0.0, 0.0, -1.927], [-9.634, 6.812, -1.927], [0.0, 5.45, -1.927], [-1.927, 1.362, -1.927], [-5.781, 8.175, 0.0], [-7.708, 4.088, 0.0], [-1.927, 8.175, 0.0], [-3.854, 4.088, 0.0], [1.927, 2.725, 0.0], [-7.708, 9.538, 0.0], [-1.927, 2.725, 0.0], [0.0, 4.088, 0.0], [-7.708, 5.45, 1.927], [-5.781, 6.812, 1.927], [-3.854, 5.45, 1.927], [-1.927, 6.812, 1.927], [0.0, 0.0, 1.927], [-9.634, 6.812, 1.927], [0.0, 5.45, 1.927], [-1.927, 1.362, 1.927], [-5.781, 8.175, 3.854], [-7.708, 4.088, 3.854], [-5.781, 2.725, 3.854], [-3.854, 4.088, 3.854], [1.927, 2.725, 3.854], [-7.708, 9.538, 3.854], [-1.927, 2.725, 3.854], [0.0, 4.088, 3.854], [-7.671, 5.425, 5.784], [-5.788, 6.841, 5.817], [-3.886, 5.437, 5.802], [-1.947, 6.799, 5.797], [0.001, -0.003, 5.816], [-9.609, 6.776, 5.712], [-0.004, 5.5, 5.711], [-1.922, 1.386, 5.796], [0.025, 4.055, 7.546], [-7.67, 4.018, 7.687], [-3.913, 4.077, 7.749], [-9.574, 8.198, 7.547], [-7.726, 9.606, 7.809], [-1.957, 2.755, 7.737], [-5.809, 8.212, 7.77], [-1.928, 8.068, 7.796], [0.175, 5.407, 9.363], [-9.617, 6.724, 9.319], [-7.638, 5.47, 9.496], [-3.978, 5.412, 9.719], [-5.821, 6.938, 9.748], [-7.751, 10.945, 9.882], [-1.846, 1.641, 9.806], [-1.982, 6.707, 9.813], [-9.174, 7.83, 11.247], [-4.289, 3.857, 11.536], [0.042, 6.769, 11.464], [0.61, 4.127, 11.491], [-7.612, 4.754, 11.749], [-1.76, 3.456, 11.833], [-6.525, 7.896, 11.965], [-2.451, 7.848, 12.079], [-10.252, 5.214, 12.21], [2.825, 4.316, 13.006], [-1.884, 1.409, 13.187], [0.423, 2.182, 13.188], [-5.674, 5.345, 13.28], [-8.45, 6.609, 13.49], [-2.786, 5.302, 13.687], [-3.843, 2.757, 13.72], [-4.802, 9.104, 13.666], [0.123, 5.094, 13.684], [-6.181, 3.183, 14.45], [-10.361, 5.444, 15.112], [-1.42, 3.456, 15.13], [-6.888, 7.966, 15.205], [-4.059, 7.128, 15.308], [1.7, 3.144, 15.302], [1.984, 6.111, 15.472], [-1.23, 6.659, 15.534], [-7.364, 5.068, 15.56], [-4.435, 4.448, 15.679], [0.185, 4.874, 16.775], [-5.175, 9.008, 16.795], [-8.723, 6.804, 16.784], [0.06, 1.7, 16.783], [-3.217, 2.49, 16.828], [-8.207, 9.812, 16.809], [-2.386, 8.57, 16.991], [-5.804, 6.313, 17.001], [-2.508, 5.163, 17.034], [1.958, 6.124, 18.12], [1.583, 3.141, 18.098], [-10.246, 5.364, 18.083], [-1.023, 6.735, 18.193], [-1.277, 3.395, 18.075], [-3.843, 7.082, 18.118], [-4.498, 4.33, 18.256], [-7.052, 8.034, 18.132], [-7.441, 4.919, 18.207], [-3.144, 2.482, 19.61], [0.274, 4.838, 19.622], [-0.06, 1.781, 19.605], [-2.303, 8.475, 19.695], [-2.654, 5.413, 19.704], [-5.207, 9.056, 19.64], [-5.7, 6.13, 19.656], [-8.268, 9.764, 19.619], [-8.678, 6.702, 19.625], [1.979, 6.126, 21.326], [1.616, 3.017, 21.377], [-10.35, 5.438, 21.37], [-0.948, 6.666, 21.401], [-1.404, 3.545, 21.391], [-3.981, 7.217, 21.453], [-4.449, 4.313, 21.384], [-6.992, 7.957, 21.351], [-7.355, 4.894, 21.408], [-3.367, 2.667, 22.983], [0.304, 4.762, 22.802], [-0.009, 1.675, 22.913], [-2.212, 8.459, 22.887], [-2.578, 5.32, 22.878], [-5.151, 9.055, 22.877], [-5.895, 6.353, 23.1], [-8.379, 9.924, 22.835], [-8.613, 6.6, 22.858]]}}, {"contact_face": "(001)", "contact_strains_percent": [1.5, -4.3], "area_angstrom2": 84.0, "formula": "Cu36Ga49P53Ti54", "electron_barrier_eV": 1.18, "hole_barrier_eV": 1.05, "interface_energy_J_per_m2": -0.16, "rough_electron_barriers_at_the_semiconductors_upper_and_lower_faces_from_the_field_in_its_middle_eV": [1.09, 1.27], "k_mesh": [4, 4, 1], "largest_force_eV_per_angstrom": 0.112, "relaxation_settled": true, "thickest_mixed_layer_angstrom": 2.3, "contact_atoms": 90, "contact_atoms_over_3.6_angstrom_from_the_semiconductors": 50, "structure_from_the_learned_potential": {"lattice_angstrom": [[7.707, 5.45, 0.0], [-7.707, 5.45, 0.0], [5.177, -1.706, 39.492]], "species": ["Cu", "Cu", "Cu", "Cu", "Cu", "Cu", "Cu", "Cu", "Cu", "Ti", "Ti", "Ti", "Ti", "Ti", "Ti", "Ti", "Ti", "Ti", "P", "Ti", "Ti", "Ti", "Ti", "Ti", "Ti", "Ti", "Ti", "P", "P", "P", "Ga", "Ti", "P", "Ga", "P", "Ga", "P", "Ga", "Ga", "P", "P", "Ga", "Ga", "P", "Ga", "Ga", "Ga", "P", "P", "P", "Ga", "P", "Ga", "P", "Ga", "P", "Ga", "P", "Ga", "P", "Ga", "P", "Ga", "P", "Ga", "P", "Ga", "P", "Ga", "P", "Ga", "P", "Ga", "P", "Ga", "P", "Ga", "P", "Ga", "P", "Ga", "P", "Ga", "P", "Ga", "P", "Ga", "P", "Ga", "P", "Ga", "P", "Ga", "P", "Ga", "P", "Ga", "P", "Ga", "P", "Ga", "P", "Ga", "P", "Ga", "P", "P", "P", "P", "P", "Ga", "Ga", "Ga", "Ga", "Ga", "Ga", "Ga", "P", "Ga", "P", "Ga", "P", "P", "Ti", "Ga", "Ti", "Ti", "Ti", "Ti", "Ti", "Ti", "P", "Ti", "P", "Ti", "Ga", "P", "P", "Ti", "Ti", "Ti", "Ti", "Ti", "Ti", "Ti", "Ti", "Ti", "Cu", "Cu", "Cu", "Cu", "Cu", "Cu", "Cu", "Cu", "Cu", "Cu", "Cu", "Cu", "Cu", "Cu", "Cu", "Cu", "Cu", "Cu", "Ti", "Ti", "Ti", "Ti", "Ti", "Ti", "Ti", "Ti", "Ti", "Ti", "Ti", "Ti", "Ti", "Ti", "Ti", "Ti", "Ti", "Ti", "Cu", "Cu", "Cu", "Cu", "Cu", "Cu", "Cu", "Cu", "Cu"], "cartesian_positions_angstrom": [[3.282, 6.605, -16.364], [-0.935, 6.016, -16.372], [1.786, 4.28, -16.369], [-2.659, 3.627, -16.332], [0.684, 8.378, -16.267], [-5.358, 5.389, -16.241], [-0.109, 1.517, -16.25], [5.856, 4.747, -16.159], [-3.584, 8.03, -16.174], [-0.334, 3.767, -15.14], [-3.147, 5.783, -14.922], [5.332, 6.892, -14.869], [2.895, 8.691, -14.825], [1.265, 6.374, -14.792], [2.004, 2.095, -14.793], [-1.414, 8.12, -14.652], [0.319, 10.396, -14.637], [3.578, 4.656, -14.557], [-0.895, 5.75, -13.813], [-2.37, 3.678, -13.383], [-0.217, 1.819, -13.254], [-3.695, 7.884, -13.064], [-5.024, 5.297, -12.976], [5.748, 4.907, -12.847], [0.868, 4.511, -12.622], [3.37, 7.028, -12.604], [0.728, 8.187, -12.606], [-1.571, 8.165, -12.047], [0.405, 10.621, -11.995], [3.335, 4.546, -11.965], [1.81, 2.144, -11.603], [-2.086, 5.882, -11.598], [-3.718, 3.902, -11.374], [-0.988, 3.235, -11.093], [1.813, 6.965, -10.036], [3.816, 5.678, -9.772], [5.883, 6.96, -9.614], [0.054, 5.342, -9.733], [0.036, 10.989, -9.544], [-5.681, 6.757, -9.434], [-1.937, 6.681, -9.402], [-3.844, 5.293, -9.398], [1.89, 8.085, -7.86], [3.858, 4.216, -7.839], [-1.872, 2.717, -7.599], [-1.97, 8.24, -7.669], [1.969, 2.801, -7.647], [0.002, 9.496, -7.748], [0.032, 4.108, -7.706], [-3.872, 3.943, -7.567], [-3.861, 5.448, -5.752], [1.911, 6.816, -5.836], [0.032, -0.023, -5.792], [-1.944, 6.828, -5.774], [0.0, 5.463, -5.779], [-1.899, 1.319, -5.738], [3.844, 5.466, -5.799], [1.945, 1.374, -5.771], [-1.927, 8.175, -3.854], [-3.854, 4.088, -3.854], [1.927, 2.725, -3.854], [0.0, 9.538, -3.854], [1.927, 8.175, -3.854], [0.0, 4.088, -3.854], [-1.927, 2.725, -3.854], [3.854, 4.088, -3.854], [0.0, 0.0, -1.927], [-1.927, 6.812, -1.927], [3.854, 5.45, -1.927], [1.927, 1.362, -1.927], [-3.854, 5.45, -1.927], [1.927, 6.812, -1.927], [0.0, 5.45, -1.927], [-1.927, 1.362, -1.927], [1.927, 2.725, 0.0], [0.0, 9.538, 0.0], [-1.927, 2.725, 0.0], [3.854, 4.088, 0.0], [-1.927, 8.175, 0.0], [-3.854, 4.088, 0.0], [1.927, 8.175, 0.0], [0.0, 4.088, 0.0], [3.854, 5.45, 1.927], [1.927, 1.362, 1.927], [0.0, 5.45, 1.927], [-1.927, 1.362, 1.927], [0.0, 0.0, 1.927], [-1.927, 6.812, 1.927], [-3.854, 5.45, 1.927], [1.927, 6.812, 1.927], [-1.927, 2.725, 3.854], [3.854, 4.088, 3.854], [1.927, 8.175, 3.854], [0.0, 4.088, 3.854], [1.927, 2.725, 3.854], [0.0, 9.538, 3.854], [-1.927, 8.175, 3.854], [-3.854, 4.088, 3.854], [0.006, 5.43, 5.761], [-1.921, 1.38, 5.868], [-3.834, 5.509, 5.686], [1.894, 6.812, 5.786], [3.848, 5.479, 5.775], [1.916, 1.361, 5.806], [-0.022, -0.0, 5.759], [-1.898, 6.827, 5.812], [-3.882, 3.964, 7.43], [0.022, 4.099, 7.718], [-0.036, 9.614, 7.728], [3.861, 4.075, 7.705], [-1.925, 8.18, 7.757], [1.941, 2.707, 7.75], [1.834, 8.145, 7.738], [-1.913, 2.729, 7.866], [-3.952, 5.322, 9.186], [0.132, 5.532, 9.576], [-0.089, 11.074, 9.614], [-1.945, 6.723, 9.753], [3.833, 4.963, 9.866], [-5.585, 6.931, 9.856], [2.208, 6.975, 9.858], [-1.799, 2.006, 10.203], [-4.396, 3.544, 11.064], [-2.431, 8.665, 11.231], [-0.064, 3.707, 11.326], [-3.594, 5.957, 11.632], [-6.217, 5.268, 11.689], [2.574, 3.024, 11.852], [6.333, 5.641, 11.862], [3.878, 6.487, 11.902], [-0.679, 6.363, 12.118], [-0.237, 8.956, 12.218], [-2.396, 3.385, 12.652], [1.812, 5.269, 12.702], [1.842, 8.003, 12.775], [0.289, 1.805, 13.002], [-3.125, 7.657, 13.274], [-4.694, 4.755, 13.563], [3.928, 4.416, 14.098], [0.16, 4.052, 14.249], [0.567, 10.303, 14.338], [-5.215, 7.084, 14.38], [-0.952, 8.034, 14.427], [-2.514, 5.533, 14.454], [5.808, 6.668, 14.438], [1.64, 6.27, 14.829], [3.574, 8.23, 14.839], [0.31, 1.785, 15.766], [-1.908, 3.45, 15.859], [-1.619, 10.038, 15.887], [-3.128, 7.689, 15.895], [2.178, 3.925, 15.972], [-4.872, 5.048, 15.993], [1.201, 8.393, 16.046], [-0.551, 5.892, 16.04], [3.859, 6.084, 16.106], [5.969, 6.758, 17.189], [0.054, 3.782, 17.225], [1.648, 6.127, 17.351], [0.596, 10.539, 17.102], [-5.242, 7.258, 17.18], [4.198, 4.122, 17.384], [3.45, 8.42, 17.317], [-2.722, 5.48, 17.172], [-0.983, 8.0, 17.213], [-1.379, 10.07, 18.715], [0.347, 1.627, 18.697], [2.07, 3.981, 18.773], [1.198, 8.282, 18.675], [-4.832, 5.18, 18.662], [-3.072, 7.543, 18.729], [3.81, 6.359, 18.761], [-2.166, 3.388, 18.671], [-0.524, 5.827, 18.715], [5.923, 6.711, 20.449], [-0.101, 3.711, 20.489], [1.612, 6.152, 20.462], [0.773, 10.386, 20.425], [-5.232, 7.307, 20.479], [4.197, 4.252, 20.486], [3.377, 8.53, 20.416], [-2.643, 5.449, 20.448], [-0.899, 7.934, 20.429], [-1.36, 10.063, 21.885], [0.321, 1.596, 21.954], [2.001, 4.087, 21.948], [1.324, 8.31, 21.875], [-4.776, 5.175, 21.929], [-3.0, 7.528, 21.847], [3.727, 6.432, 21.949], [-2.263, 3.275, 21.937], [-0.521, 5.833, 21.975]]}, "structure_relaxed_in_r2scan": {"lattice_angstrom": [[7.707, 5.45, 0.0], [-7.707, 5.45, 0.0], [5.161, -1.707, 39.554]], "species": ["Cu", "Cu", "Cu", "Cu", "Cu", "Cu", "Cu", "Cu", "Cu", "Ti", "Ti", "Ti", "Ti", "Ti", "Ti", "Ti", "Ti", "Ti", "P", "Ti", "Ti", "Ti", "Ti", "Ti", "Ti", "Ti", "Ti", "P", "P", "P", "Ga", "Ti", "P", "Ga", "P", "Ga", "P", "Ga", "Ga", "P", "P", "Ga", "Ga", "P", "Ga", "Ga", "Ga", "P", "P", "P", "Ga", "P", "Ga", "P", "Ga", "P", "Ga", "P", "Ga", "P", "Ga", "P", "Ga", "P", "Ga", "P", "Ga", "P", "Ga", "P", "Ga", "P", "Ga", "P", "Ga", "P", "Ga", "P", "Ga", "P", "Ga", "P", "Ga", "P", "Ga", "P", "Ga", "P", "Ga", "P", "Ga", "P", "Ga", "P", "Ga", "P", "Ga", "P", "Ga", "P", "Ga", "P", "Ga", "P", "Ga", "P", "P", "P", "P", "P", "Ga", "Ga", "Ga", "Ga", "Ga", "Ga", "Ga", "P", "Ga", "P", "Ga", "P", "P", "Ti", "Ga", "Ti", "Ti", "Ti", "Ti", "Ti", "Ti", "P", "Ti", "P", "Ti", "Ga", "P", "P", "Ti", "Ti", "Ti", "Ti", "Ti", "Ti", "Ti", "Ti", "Ti", "Cu", "Cu", "Cu", "Cu", "Cu", "Cu", "Cu", "Cu", "Cu", "Cu", "Cu", "Cu", "Cu", "Cu", "Cu", "Cu", "Cu", "Cu", "Ti", "Ti", "Ti", "Ti", "Ti", "Ti", "Ti", "Ti", "Ti", "Ti", "Ti", "Ti", "Ti", "Ti", "Ti", "Ti", "Ti", "Ti", "Cu", "Cu", "Cu", "Cu", "Cu", "Cu", "Cu", "Cu", "Cu"], "cartesian_positions_angstrom": [[3.285, 6.631, -16.404], [-0.953, 6.033, -16.39], [1.752, 4.278, -16.417], [-2.661, 3.623, -16.322], [0.697, 8.415, -16.263], [-5.312, 5.397, -16.247], [-0.138, 1.583, -16.278], [5.87, 4.763, -16.198], [-3.556, 7.984, -16.228], [-0.334, 3.794, -15.13], [-3.134, 5.787, -14.905], [5.316, 6.889, -14.875], [2.911, 8.674, -14.778], [1.264, 6.373, -14.845], [2.02, 2.126, -14.849], [-1.419, 8.127, -14.693], [0.334, 10.461, -14.695], [3.593, 4.646, -14.636], [-0.886, 5.786, -13.792], [-2.343, 3.644, -13.381], [-0.184, 1.848, -13.279], [-3.723, 7.87, -13.089], [-5.042, 5.315, -13.016], [5.756, 4.938, -12.925], [0.786, 4.465, -12.6], [3.322, 7.121, -12.48], [0.699, 8.24, -12.795], [-1.6, 8.198, -12.071], [0.391, 10.662, -11.996], [3.301, 4.598, -12.065], [1.821, 2.13, -11.546], [-2.133, 5.879, -11.641], [-3.742, 3.934, -11.38], [-1.004, 3.181, -11.072], [1.804, 6.954, -10.018], [3.796, 5.644, -9.812], [5.871, 6.937, -9.604], [0.05, 5.298, -9.758], [0.041, 10.977, -9.575], [-5.682, 6.753, -9.39], [-1.913, 6.664, -9.411], [-3.837, 5.301, -9.404], [1.896, 8.079, -7.864], [3.861, 4.203, -7.841], [-1.877, 2.698, -7.602], [-1.959, 8.234, -7.697], [1.961, 2.802, -7.631], [0.009, 9.497, -7.754], [0.022, 4.106, -7.695], [-3.866, 3.944, -7.564], [-3.859, 5.447, -5.757], [1.913, 6.816, -5.829], [0.031, -0.026, -5.803], [-1.948, 6.833, -5.782], [-0.007, 5.466, -5.781], [-1.899, 1.319, -5.728], [3.846, 5.462, -5.81], [1.944, 1.371, -5.758], [-1.927, 8.175, -3.854], [-3.854, 4.088, -3.854], [1.927, 2.725, -3.854], [0.0, 9.538, -3.854], [1.927, 8.175, -3.854], [0.0, 4.088, -3.854], [-1.927, 2.725, -3.854], [3.854, 4.088, -3.854], [0.0, 0.0, -1.927], [-1.927, 6.812, -1.927], [3.854, 5.45, -1.927], [1.927, 1.362, -1.927], [-3.854, 5.45, -1.927], [1.927, 6.812, -1.927], [0.0, 5.45, -1.927], [-1.927, 1.362, -1.927], [1.927, 2.725, 0.0], [0.0, 9.538, 0.0], [-1.927, 2.725, 0.0], [3.854, 4.088, 0.0], [-1.927, 8.175, 0.0], [-3.854, 4.088, 0.0], [1.927, 8.175, 0.0], [0.0, 4.088, 0.0], [3.854, 5.45, 1.927], [1.927, 1.362, 1.927], [0.0, 5.45, 1.927], [-1.927, 1.362, 1.927], [0.0, 0.0, 1.927], [-1.927, 6.812, 1.927], [-3.854, 5.45, 1.927], [1.927, 6.812, 1.927], [-1.927, 2.725, 3.854], [3.854, 4.088, 3.854], [1.927, 8.175, 3.854], [0.0, 4.088, 3.854], [1.927, 2.725, 3.854], [0.0, 9.538, 3.854], [-1.927, 8.175, 3.854], [-3.854, 4.088, 3.854], [0.024, 5.435, 5.763], [-1.918, 1.382, 5.854], [-3.825, 5.507, 5.688], [1.913, 6.82, 5.786], [3.857, 5.47, 5.787], [1.926, 1.356, 5.794], [-0.015, -0.003, 5.767], [-1.887, 6.819, 5.797], [-3.862, 3.99, 7.445], [0.053, 4.07, 7.697], [-0.012, 9.592, 7.719], [3.889, 4.086, 7.714], [-1.912, 8.164, 7.753], [1.991, 2.692, 7.749], [1.892, 8.126, 7.774], [-1.9, 2.725, 7.86], [-3.943, 5.343, 9.215], [0.169, 5.443, 9.571], [-0.155, 11.009, 9.615], [-1.912, 6.7, 9.755], [3.878, 4.943, 9.894], [-5.543, 7.01, 9.904], [2.182, 6.943, 9.892], [-1.832, 1.971, 10.192], [-4.374, 3.578, 11.029], [-2.382, 8.62, 11.229], [-0.162, 3.601, 11.307], [-3.592, 5.998, 11.641], [-6.203, 5.275, 11.638], [2.55, 3.088, 11.829], [6.317, 5.612, 11.878], [3.91, 6.507, 11.928], [-0.501, 6.307, 12.004], [-0.206, 8.932, 12.204], [-2.411, 3.396, 12.682], [1.826, 5.308, 12.682], [1.894, 7.974, 12.733], [0.278, 1.76, 13.027], [-3.203, 7.728, 13.302], [-4.713, 4.769, 13.555], [3.904, 4.478, 14.13], [0.158, 4.029, 14.211], [0.544, 10.286, 14.312], [-5.248, 7.107, 14.382], [-0.961, 8.015, 14.37], [-2.533, 5.563, 14.423], [5.79, 6.684, 14.439], [1.586, 6.26, 14.818], [3.542, 8.242, 14.843], [0.297, 1.762, 15.795], [-1.949, 3.485, 15.84], [-1.578, 10.038, 15.886], [-3.145, 7.693, 15.895], [2.14, 3.924, 15.975], [-4.86, 5.079, 15.977], [1.158, 8.395, 16.026], [-0.578, 5.866, 16.03], [3.801, 6.124, 16.115], [5.923, 6.77, 17.191], [0.013, 3.777, 17.216], [1.624, 6.142, 17.36], [0.635, 10.518, 17.126], [-5.246, 7.27, 17.183], [4.19, 4.158, 17.348], [3.391, 8.462, 17.341], [-2.737, 5.508, 17.185], [-0.997, 7.98, 17.208], [-1.392, 10.082, 18.728], [0.325, 1.636, 18.705], [2.057, 3.993, 18.791], [1.172, 8.295, 18.713], [-4.838, 5.214, 18.709], [-3.094, 7.589, 18.759], [3.794, 6.383, 18.791], [-2.191, 3.403, 18.708], [-0.536, 5.833, 18.744], [5.92, 6.732, 20.474], [-0.11, 3.711, 20.501], [1.6, 6.161, 20.481], [0.749, 10.404, 20.44], [-5.261, 7.327, 20.491], [4.191, 4.28, 20.496], [3.356, 8.551, 20.446], [-2.661, 5.478, 20.466], [-0.92, 7.954, 20.448], [-1.396, 10.087, 21.938], [0.315, 1.615, 21.999], [2.009, 4.068, 21.974], [1.292, 8.3, 21.932], [-4.793, 5.196, 21.947], [-3.051, 7.571, 21.878], [3.739, 6.444, 21.972], [-2.264, 3.328, 21.978], [-0.54, 5.829, 21.985]]}}], "notes_on_the_results": {"notes": ["in cells 1 and 3 the two interfaces together are rich in the semiconductor's anions, as the search could choose among a face's endings and add atoms; a real contact with fewer to draw on could have another barrier", "in all of its cells the two crystals have mixed, so the interface isn't abrupt: the barrier there is that of the mixed layer found, and not of the contact's own crystal and face, and the interface energy includes the heat of that reaction, as far as this thin cell and short search let it go", "the search could add or remove atoms at the chemical potentials given, as if from a reservoir, and the interface energy includes what that gained; had the two crystals been their only source, with pure elements left over, the same cells would give 0.02 J/m², or less if those elements reacted in turn"]}, "run_times": ["structure search with the learned potential PET-MAD, 4 runs (143 to 237 atoms): 644 to 1,805 s each on 16 vCPUs (AMD EPYC, Intel Xeon).", "r²SCAN relaxation in our DFT code, 3 runs (143 to 198 atoms): 226 to 497 s each on 16 vCPUs (AMD EPYC, Intel Xeon).", "r²SCAN single point in our DFT code (143 atoms): 1,386 s on 16 vCPUs (AMD EPYC).", "r²SCAN single point in our DFT code, 2 runs (192 to 198 atoms): 114 to 190 s each on 60 vCPUs (AMD EPYC)."]}